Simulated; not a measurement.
{"formula": "BiPdS", "space_group": "P2_13", "property": "electric field gradients and quadrupole couplings", "method": {"name": "r²SCAN", "program": "dft", "known_error": "In our tests on 74 crystals, 83 quadrupole couplings of various elements lay typically 10% from the measured ones, and within 25% four times in five, though small ones can be far off."}, "notes": ["The gradients are for atoms at rest. Vzz is the tensor's principal value of largest size. A coupling is the size of eQVzz/h, for the isotope's tabulated quadrupole moment Q (Stone, IAEA, INDC(NDS)-0833, 2021, and for Bi arXiv:2503.19488). The gradients are calculated with harder PAW data than usual, which can change the gradients at elements other than Bi by about a tenth.", "Spin–orbit coupling is left out, which can move the gradients at and beside Bi. In our tests it moved some heavy elements' by next to nothing, and Bi's in Bi₂Se₃ by over half."], "caution": "Some of these results are doubtful; see the notes after them.", "structure": {"cell": {"a": 6.347}, "sites": [["Bi", "4a", 0.1234, 0.1234, 0.1234], ["Pd", "4a", 0.7679, 0.7679, 0.7679], ["S", "4a", 0.3631, 0.3631, 0.3631]], "relaxed_in": "r²SCAN", "starting_structure": "a calculated one, made by putting other elements into a structure from the Materials Project or the Crystallography Open Database and relaxing it with the learned potential PET-OMat"}, "values": {"sites": {"Bi": {"Vzz_1e21_V_per_m2": 67.1, "asymmetry": 0.0, "Vzz_axis": "along ⟨111⟩ (towards a neighbouring S)", "isotope": "209Bi", "quadrupole_coupling_size_MHz": 685, "highest_NQR_line_MHz": 114}, "Pd": {"Vzz_1e21_V_per_m2": null}, "S": {"Vzz_1e21_V_per_m2": 2.52, "asymmetry": 0.0, "isotope": "33S", "quadrupole_coupling_size_MHz": 4.23, "highest_NQR_line_MHz": 2.12}}}, "ground_state": {"method": "r²SCAN", "program": "dft", "energy_above_hull_meV_per_atom": 0, "magnetic_order": "none"}, "notes_on_the_results": {"notes": ["In 10²¹ V/m², Vzz comes out as +1.2 (asymmetry 0.00) at Pd. That isn't given as a value, since it's what is left of large parts that cancel, on which our codes have disagreed.", "Among the atoms of Bi, Vzz lies along 4 different directions.", "By Löwdin's projections, Bi's p orbital along the axis of Vzz holds 0.71 electrons, and the two across it 1.02 each on average. These counts move charge from anions to cations, so they compare only between sites with like neighbours, and to about 0.03 electron. In our tests such counts followed large changes of a gradient, but not always those of about 10%.", "At S, a coarser mesh of k-points may change the gradient by up to a quarter, or by 0.04 × 10²¹ V/m² where it is small."]}, "run_times": {"this_property": ["r²SCAN single point with electric field gradients, 2 runs (12 atoms, 800 eV cutoff): 75 s (432 k-points) and 96 s (686 k-points) on 4 vCPUs (AMD EPYC).", "r²SCAN single point (12 atoms, 432 k-points): 38 s on 4 vCPUs (AMD EPYC).", "Together these used 14 vCPU-minutes."]}}